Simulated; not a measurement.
{"formula": "C16H10BrFO", "space_group": "P-1", "property": "relaxed structure and formation energy", "method": {"name": "r²SCAN+rVV10", "program": "dft", "known_error": "On molecular and organic crystals with hydrogen in our tests, none with a Hubbard U, it put 14 formation energies 0.1 eV per atom below their measured enthalpies, and made volumes 5% too small, on average. Its competing phases and elements may have used any of our builds. Put on one zero, their energies agreed within 0.13 meV per atom in nine of ten, but about one magnetic run in fifty ended in another state."}, "notes": ["The hull is built from a list of measured and predicted phases of these elements, in the same method. Most of those were relaxed by a learned potential and then loosely by DFT, which in a few left the potential's cell as it was.", "The formation energy leaves out zero-point energy, which matters with so much hydrogen.", "The cohesive energy is relative to free atoms, and not to free molecules.", "An organic compound can lie far above the hull and still keep, since its bonds change only over high barriers.", "The groups are judged by their atoms' distances, and leave out bonds to metals.", "A label such as C1 counts that element's sites, in the structure's order.", "The formation energy is relative to graphite, H₂ molecules, O₂ molecules, solid Br₂ and F₂ molecules.", "Our list of phases has no other structure of this formula, so none was compared.", "In a crystal of molecules, the gap in r²SCAN+rVV10 was typically 35 to 45% narrower than by G₀W₀ in our tests."], "values": {"formation_energy_eV_per_atom": -0.096, "energy_above_hull_meV_per_atom": 229, "cohesive_energy_eV_per_atom": 5.34, "band_gap_eV": 2.36, "gap_is_direct": false, "least_direct_gap_eV": 2.38, "density_g_per_cm3": 1.76, "volume_Å3_per_atom": 10.3, "magnetic_order": "none", "covalent_groups_of_non_metals_per_formula_unit": {"C16H10BrFO": 1}, "dimensions_of_bonding": 0, "is_polar": false, "nearest_neighbours_Å": {"C–H": 1.08, "C–O": 1.23, "C–F": 1.35, "C–C": 1.36, "C–Br": 1.9}, "neighbours": {"C1, C2, C3, C4, C5, C11, C13 and C14": "1 H at 1.08 to 1.09 Å and 2 C at 1.36 to 1.45 Å (C–C–C 118 to 135°)", "C6": "1 F at 1.35 Å and 2 C at 1.38 Å", "C7, C9 and C12": "3 C at 1.38 to 1.49 Å", "C8": "2 C at 1.38 and 1.39 Å (121° apart) and 1 Br at 1.90 Å", "C10": "1 O at 1.23 Å and 2 C at 1.47 and 1.48 Å", "C15": "2 H at 1.09 and 1.10 Å (107° apart) and 2 C at 1.49 and 1.52 Å (C–C–C 104°)", "C16": "3 C (1 at 1.36, 1 at 1.48 and 1 at 1.52 Å)", "H1, H2, H3, H4, H5, H6, H7, H8, H9 and H10": "1 C at 1.08 to 1.10 Å", "O": "1 C at 1.23 Å", "Br": "1 C at 1.90 Å", "F": "1 C at 1.35 Å"}, "lowest_mixture_of_other_formulas": [{"formula": "C", "share_of_atoms": 0.5}, {"formula": "CH4", "space_group": "I-43m", "share_of_atoms": 0.259, "formation_energy_eV_per_atom": -0.258, "structure_is_from": "the Materials Project"}, {"formula": "(H3O)Br", "space_group": "R3m", "share_of_atoms": 0.172, "formation_energy_eV_per_atom": -0.827, "structure_is_from": "the Materials Project"}, {"formula": "HF", "space_group": "Cmc2_1", "share_of_atoms": 0.069, "formation_energy_eV_per_atom": -1.678, "structure_is_from": "our own calculations"}], "energy_above_that_mixture_meV_per_atom": 229}, "structure": {"cell": {"a": 7.2, "b": 7.196, "c": 13.059, "alpha": 102.77, "beta": 96.43, "gamma": 111.96}, "sites": [["C", "2i", 0.0026, 0.1432, 0.3227], ["C", "2i", 0.0591, 0.8681, 0.7838], ["C", "2i", 0.0471, 0.6782, 0.1857], ["C", "2i", 0.0815, 0.1655, 0.1493], ["C", "2i", 0.0911, 0.6829, 0.2923], ["C", "2i", 0.2021, 0.7017, 0.1294], ["C", "2i", 0.208, 0.1917, 0.3611], ["C", "2i", 0.2847, 0.2094, 0.1895], ["C", "2i", 0.2865, 0.7086, 0.3426], ["C", "2i", 0.3099, 0.2185, 0.4711], ["C", "2i", 0.3126, 0.7093, 0.4542], ["C", "2i", 0.3507, 0.2244, 0.2958], ["C", "2i", 0.3962, 0.7269, 0.1748], ["C", "2i", 0.4379, 0.7293, 0.2813], ["C", "2i", 0.4416, 0.7288, 0.643], ["C", "2i", 0.4724, 0.7373, 0.5308], ["H", "2i", -0.0258, 0.6714, 0.3393], ["H", "2i", 0.0318, 0.1586, 0.0667], ["H", "2i", 0.1026, 0.3413, 0.8532], ["H", "2i", 0.1039, 0.888, 0.6243], ["H", "2i", 0.2168, 0.9014, 0.8171], ["H", "2i", 0.1701, 0.6818, 0.4823], ["H", "2i", 0.3299, 0.575, 0.6424], ["H", "2i", 0.386, 0.8441, 0.6799], ["H", "2i", 0.4119, 0.2525, 0.6815], ["H", "2i", 0.5111, 0.7421, 0.1266], ["O", "2i", 0.2226, 0.2076, 0.5467], ["Br", "2i", 0.4746, 0.2474, 0.0977], ["F", "2i", 0.1634, 0.7014, 0.0258]], "relaxed_in": "r²SCAN+rVV10", "before_relaxation": {"source": "a measured one from the Crystallography Open Database", "space_group": "P-1", "cell": {"a": 7.358, "b": 7.463, "c": 13.14, "alpha": 101.45, "beta": 96.8, "gamma": 111.72}, "sites": [["C", "2i", 0.0132, 0.1497, 0.3219], ["C", "2i", 0.0493, 0.8613, 0.7844], ["C", "2i", 0.0613, 0.6876, 0.1916], ["C", "2i", 0.0868, 0.1714, 0.1507], ["C", "2i", 0.1024, 0.6891, 0.2975], ["C", "2i", 0.2069, 0.7081, 0.1367], ["C", "2i", 0.2123, 0.1972, 0.3595], ["C", "2i", 0.283, 0.2135, 0.1883], ["C", "2i", 0.2908, 0.7146, 0.3465], ["C", "2i", 0.3131, 0.22, 0.468], ["C", "2i", 0.3189, 0.7116, 0.4591], ["C", "2i", 0.3494, 0.2285, 0.2946], ["C", "2i", 0.3954, 0.7334, 0.1801], ["C", "2i", 0.438, 0.7362, 0.2864], ["C", "2i", 0.4488, 0.7289, 0.6462], ["C", "2i", 0.476, 0.7381, 0.5341], ["H", "2i", 0.0021, 0.6728, 0.3361], ["H", "2i", 0.0442, 0.1646, 0.08], ["H", "2i", 0.0648, 0.3273, 0.8407], ["H", "2i", 0.0777, 0.8746, 0.6337], ["H", "2i", 0.1827, 0.8907, 0.8114], ["H", "2i", 0.2014, 0.6854, 0.4844], ["H", "2i", 0.354, 0.5975, 0.6462], ["H", "2i", 0.4013, 0.828, 0.6772], ["H", "2i", 0.4348, 0.2475, 0.6823], ["H", "2i", 0.4929, 0.7484, 0.1396], ["O", "2i", 0.2276, 0.2064, 0.5423], ["Br", "2i", 0.4701, 0.2534, 0.0983], ["F", "2i", 0.1656, 0.7061, 0.0318]]}}, "measured": ["Measured at 294 K: a = 7.358 Å, b = 7.463 Å, c = 13.140 Å, α = 101.45°, β = 96.80° and γ = 111.72° (Zhou et al., Acta Crystallographica E, 2009; COD 2222726). The relaxed volume is 6.9% smaller. In the measured cell, the relaxed fractional coordinates put every atom but H within 0.12 Å of its measured place, and every H within 0.28 Å. A measured place of H is often rough, above all where it was found with X-rays, which hardly see H and put it too near the atom that it is bonded to. One C atom's 2 nearest C in the measured crystal lie at a mean of 1.35 Å, and in the relaxed one the same atoms lie at a mean of 1.38 Å. Either the calculation or the measurement may be at fault, since published coordinates are often much less sure than the cell."], "notes_on_the_results": {"notes": ["DFT reaches this structure both by itself and after a learned potential has taken the relaxation's first steps. No distortion of lower symmetry was looked for, except any that an order of spins or orbitals brings, so the crystal may be unstable against one.", "Its volume ends 7% smaller than in the measured structure from which it began. The calculation leaves out thermal and zero-point expansion.", "The strongest bonds, judged by their lengths, form separate C₁₆H₁₀OBrF groups, and the shortest contact between those is H–H at 2.24 Å. Between atoms other than H it is F–F at 2.84 Å.", "No moments survive from a start with parallel spins.", "The band gap is indirect, from a point near k = (0.04, −0.23, 0.42) to the zone-boundary point k = (0.5, −0.5, 0). The least direct gap lies at the zone-boundary point k = (0.5, −0.5, 0). Here k is in the reciprocal axes of the conventional cell."]}, "run_times": {"relaxation_and_ground_state": ["The learned potential PET-MAD, first guess at the structure, which DFT may not use (58 atoms): 39 s on 4 vCPUs (AMD EPYC).", "r²SCAN+rVV10 single point, 2 runs (58 atoms, 18 k-points, spin-polarised): 12 to 15 s each on 16 vCPUs (Intel Xeon).", "r²SCAN+rVV10 relaxation, 4 runs (58 atoms): from 11 s (18 k-points, 2 steps) to 32 s (18 k-points, 14 steps) on 16 vCPUs, summing to 88 s.", "r²SCAN+rVV10 single point with band energies, 3 runs (58 atoms, 18 k-points): from 8 s (bands at 30 k-points) to 29 s (bands at 90 k-points) on 16 vCPUs, summing to 61 s.", "Together these used 50 vCPU-minutes."]}}